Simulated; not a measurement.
{"property": "capture of carriers at a defect's level", "host": "silicon", "formula": "Si", "space_group": "Fd-3m", "defect": "C on a site of Si next to an interstitial Na", "symbol": "C_Si–Na_i", "level": "(+1/0)", "series": ["Capture at the levels of C_Si–Na_i in silicon", "Capture at the (+1/0) level of C_Si in silicon, alone and with a neighbouring defect", "Capture at the (+1/0) level of Na_i in silicon, alone and with a neighbouring defect"], "method": "Every value is calculated by DFT, and not measured, in our plane-wave PAW DFT code. Each is under its method's name: the screened hybrid HSE06; DD-r²SCAN, which is r²SCAN with a share of 1/ε∞ = 0.089 of unscreened exact exchange; the middle-range hybrid HISS; or plain r²SCAN, whose gap is too narrow. The cell has 216 sites, on r²SCAN's lattice, with a shifted 2×2×2 k-mesh and smooth cutoffs centred on 390 eV (HSE06, DD-r²SCAN, HISS and r²SCAN). Each charge's start came from a search of many sites, shapes and spins in r²SCAN and HSE06, on an earlier build. HSE06 relaxed those starts. To find two states that a downhill path joins, one charge's structure is then given the other charge and relaxed. Each method relaxed both states at those spins, and followed each along the line through the minima, with closed shells kept unpolarised. Lower electronic states were searched for at both minima's structures, and not at the other points. The points take a looser SCF tolerance than the default, which moved a test's energy by under 0.2 meV. Where the carrier leaves its orbital on the defect, the difference of the two curves is extended as a straight line. Levels have Kumagai and Oba's correction (Phys. Rev. B 89, 195205), and count from that method's own band edges. Cross-sections follow Alkauskas, Yan and Van de Walle (Phys. Rev. B 90, 075202), on each method's anharmonic curves. All take HSE06's electron–phonon coupling with the bands within 26 meV of the edge, uncorrected for the cell's charge, and a point charge's Sommerfeld factor at HSE06's harmonic mean mass. That analysis is by our own code. There is no spin–orbit coupling, dispersion term, vibrational entropy or narrowing of the gap by vibrations.", "lab_check": {"result": "This kind missed most of the marks that were set before it was compared with measurements. Only its levels passed. The figures are HSE06's, mostly for Si, Ge and GaN, and no gate oxide or silicon nitride was checked.", "levels": "Passed in HSE06 and DD-r²SCAN, and missed in the other two. 55 of 57 were found, and missed by 0.13 eV on average (10% of the gap), and by up to 0.67. DD-r²SCAN's missed by 0.13, HISS's by 0.18 and r²SCAN's by 0.28. Differences within a host missed by 0.14 eV, which is 90% of their mean size, though those over 0.2 eV had the right sign in 93% of pairs. The only three in oxides (Ga₂O₃ and ZnO) were all about 0.4 eV too shallow (34 to 71% of their depth). HSE06's gaps of GaN and AlN are 8% too narrow, and the other hybrids' 5 to 16% too wide. Oxides' gaps may be further off.", "relaxation_energies": "Missed. 20 were too large by 0.17 eV on average (53% of the measured mean), as an offset and not a factor, and the other hybrids' were larger still. In GaN about 0.07 eV of that comes from how the measured ones are defined. Changes within a host were good to 28%, and those over 0.1 eV had the right sign in 96% of pairs. Ten phonon energies were 37% too low, largely as they leave out the ions beyond the cell.", "light": "Missed. All 16 energies were too low, by 0.45 eV on average (17%; DD-r²SCAN's missed by 12% and HISS's by 11%) and by up to 1.3 in ZnO, though changes over 0.2 eV within a host all had the right sign. Ten widths in GaN were within 11% on average, but their order was unreliable.", "cross_sections": "Missed badly. 30 of 44 got a value. The 16 that release under three times their relaxation energy were off by a median factor of 10, and by up to 10⁵. The other 14 were off by a median factor of about 6,000, and by up to 10¹⁰ or more, nearly all too low, as were all 7 at attractive centres.", "barriers": "Missed. The cross-sections' own had a value for only 11, which missed by 0.02 eV on average, or as much as their size. Of the 16 classical barriers on the curves, 8 were under 0.1 eV, and the rest were 0.12 to 2.3 eV. So a high barrier or a small cross-section here doesn't show that the real capture is slow."}, "known_error": "A random sample, of 69 levels of 25 defects, was repeated in HSE06 in a cell about twice as large, at one k-point. In gaps over 2 eV the levels moved by 0.3% of the gap on average, the relaxation energies by 1.5% of their mean and the barriers by 5% of theirs. In narrower gaps those were 1.3%, 7% and 27%, the last mostly in a few cases. Cross-sections typically moved under twofold, but at worst by over 10⁵ (in Ge). By the later, fuller set of those repeats, about one in nine distances between the minima, and one in seven Huang–Rhys factors, moved by 10% or more. Searching 26 crossings in all coordinates changed their barriers by about 20% of their mean, and lowered 5 by over 0.1 eV. In a small cell, VASP's HSE06 repeated 172 sums of the two relaxation energies to 0.3% of their mean in the wider gaps, and to 0.5% in the narrower. In one more it ended in another electronic state, and was 55% higher. A barrier that rests on an extended curve is rough. Searching 61 defects again, with three times the random moves, found a lower state at 7 of their 183 stable charges (4%).", "definitions": "Q is the mass-weighted distance along the straight line from the higher charge's minimum (x = 0) to the lower's (x = 1). A charge's relaxation energy is its energy at the other's structure above its own minimum. Its phonon energy is from the cell's curvature along Q about that minimum, and its Huang–Rhys factor counts the phonons in its relaxation. A barrier on the curves is the least classical energy at which the two states meet, with the carrier at its band's edge. Tunnelling or a crossing off the line can make a real activation energy far lower, and a repulsive centre's field adds to it. Marcus's is (released − λ)²/4λ, for the mean relaxation energy λ, where the two are within twofold. A capture is inverted if it releases more than the final charge's relaxation energy. Light's energies are vertical ones, between the level and that band's edge. They're given where they lie in the gap and both charges keep the carrier on the defect, and don't show that it glows. A width is at half height, for a Gaussian. It takes one vibration along the line for all those in the cell, and so is narrower than they would give wherever soft and stiff ones both take part. A cross-section is for direct capture by many phonons alone, into one final structure, and is the coefficient over √(3kT/m), with the density-of-states mass. It leaves out capture through excited or hydrogen-like states, other vibrations, Auger capture and light, so a real one can be far larger. The carrier is taken to be in its band, though many oxides trap holes by themselves. A host's atom between the sites, with an empty site beside it, has sometimes just swung aside by about 1 Å, with its bonds whole. A small v is a vacancy.", "notes_with_values_in_HSE06_unless_they_name_another_method": ["Some of these results are doubtful; see the notes after them."], "band_gap_eV": {"HSE06": 1.14, "DD-r²SCAN": 1.15, "HISS": 1.42, "r²SCAN": 0.77}, "level_above_valence_band_eV": {"HSE06": 1.05, "DD-r²SCAN": 0.94, "HISS": 1.25, "r²SCAN": 0.71}, "distance_between_the_minima_u½Å": {"HSE06": 10.07, "DD-r²SCAN": 9.64, "HISS": 9.67, "r²SCAN": 9.72}, "longest_move_of_an_atom_Å": {"HSE06": 1.43, "DD-r²SCAN": 1.37, "HISS": 1.37, "r²SCAN": 1.38}, "states": [{"charge": 1, "net_spin_μB": 0, "structure_in_HSE06": "One Na lies between the sites, with 9 Si at 2.47 to 2.73 Å and 1 C at 2.77 Å. One C lies on a 4-fold site of Si, with 4 Si at 2.01 to 2.08 Å and 1 Na at 2.77 Å. Those two atoms are 2.77 Å apart.", "relaxation_energy_eV": {"HSE06": 1.07, "DD-r²SCAN": 1.0, "HISS": 1.15, "r²SCAN": 0.9}, "phonon_energy_meV": {"HSE06": 41, "DD-r²SCAN": 39, "HISS": 41, "r²SCAN": 39}, "Huang_Rhys_factor": {"HSE06": 26.0, "DD-r²SCAN": 25.0, "HISS": 28.0, "r²SCAN": 23.0}}, {"charge": 0, "net_spin_μB": 1, "structure_in_HSE06": "One Si lies between the sites, with 3 Si at 2.29 to 2.36 Å and 1 Na at 2.56 Å. One Na lies between the sites, with 1 C at 2.37 Å and 8 Si at 2.50 to 3.01 Å. One C lies 0.61 Å from a 4-fold site of Si, with 3 Si at 1.88 to 1.90 Å and 1 Na at 2.37 Å. A 4-fold site of Si is empty, 1.14 Å from the Si, 1.67 Å from the Na and 2.97 Å from the C.", "relaxation_is_a_rough_one_from_an_extended_curve_in": "HSE06, DD-r²SCAN, HISS and r²SCAN", "relaxation_energy_eV": {"HSE06": 0.47, "DD-r²SCAN": 0.5, "HISS": 0.64, "r²SCAN": 0.35}, "phonon_energy_meV": {"HSE06": 18, "DD-r²SCAN": 18, "HISS": 18, "r²SCAN": 18}, "Huang_Rhys_factor": {"HSE06": 25.0, "DD-r²SCAN": 28.0, "HISS": 35.0, "r²SCAN": 20.0}}], "electron_capture": {"reaction": "C_Si–Na_i(+1) + e⁻ → C_Si–Na_i(0)", "centre": "attractive", "energy_released_eV": {"HSE06": 0.1, "DD-r²SCAN": 0.2, "HISS": 0.17, "r²SCAN": 0.06}, "barrier_rests_on_an_extended_curve_in": "HSE06, DD-r²SCAN, HISS and r²SCAN", "barrier_on_the_curves_eV": {"HSE06": 0.34, "DD-r²SCAN": 0.21, "HISS": 0.35, "r²SCAN": 0.29}, "Marcus's_barrier_eV": {"HISS": 0.15}, "absorbed_light_that_frees_the_carrier_eV": {"HISS": 1.32}, "doubts_on_the_cross_section": "An attractive centre often captures much faster through its hydrogen-like states.", "direct_multiphonon_cross_section_at_300_K_cm²": {"HSE06": 7.3e-19, "DD-r²SCAN": 7.7e-17, "HISS": 2.2e-19, "r²SCAN": 4e-18}, "its_range_among_the_hybrids_in_decades": 2.5, "in_HSE06": {"coupling_eV_per_u½Å": 0.0078, "coupling_taken_at": "C_Si–Na_i(0)", "Sommerfeld_factor_at_300_K": 7.4, "coefficient_at_300_K_cm³_per_s": 1.5e-11, "cross_section_cm²": {"150 K": 6e-24, "450 K": 3.1e-17}, "its_activation_energy_near_300_K_eV": 0.3}}, "hole_capture": {"reaction": "C_Si–Na_i(0) + h⁺ → C_Si–Na_i(+1)", "centre": "neutral", "energy_released_eV": {"HSE06": 1.05, "DD-r²SCAN": 0.94, "HISS": 1.25, "r²SCAN": 0.71}, "barrier_on_the_curves_eV": {"HSE06": 0.0, "DD-r²SCAN": 0.01, "HISS": 0.05, "r²SCAN": 0.12}, "Marcus's_barrier_eV": {"HISS": 0.04}, "emitted_light_eV": {"HISS": 0.1}, "no_cross_section": "No usable electron–phonon coupling was obtained."}, "agreement_between_methods": {"the_level_lies": {"in the gap's upper half": "HSE06, DD-r²SCAN, HISS and r²SCAN"}, "the_lower_barrier_on_the_curves_is": {"the hole's": "HSE06, DD-r²SCAN, HISS and r²SCAN"}, "the_electron's_capture_is": {"not inverted": "HSE06, DD-r²SCAN, HISS and r²SCAN"}, "the_hole's_capture_is": {"not inverted": "HSE06, DD-r²SCAN and r²SCAN", "inverted": "HISS"}, "range_of_λ_among_the_hybrids_as_percent_of_its_mean": 18}, "atoms_in_HSE06": {"orbital_that_takes_the_carrier": "By Löwdin's projections at x = 0.5 and one k-point, which can make like atoms differ, it has 42% on Si3 (mostly p) and 14% on C1 (mostly p), and 10% on the half of the atoms that is furthest from the defect.", "bonds_and_near_distances_that_change_most_Å_from_+1_to_0": ["Si3–C1 2.079 → 4.109", "Si7–Na1 2.726 → 3.550", "Si5–Na1 2.479 → 2.915", "Si6–Na1 2.479 → 2.915", "Na1–C1 2.774 → 2.366", "Si11–Na1 2.730 → 3.005"], "columns": "atom | place at x = 0, in Å from the defect's middle | move to x = 1, in Å | moments at x = 0 and 1, in μB", "nearest_atoms": ["C1 | 0.00 -1.39 0.00 | -0.38 -0.29 0.38 | 0.00 0.01", "Na1 | 0.00 1.39 0.00 | 0.24 -0.87 -0.24 | 0.00 0.03", "Si1 | 1.16 -2.55 1.16 | -0.15 -0.05 0.08 | 0.00 0.00", "Si2 | -1.16 -2.54 -1.16 | -0.08 -0.05 0.15 | 0.00 0.00", "Si3 | 1.26 -0.32 -1.26 | 0.79 0.89 -0.79 | 0.00 0.39", "Si4 | -1.26 -0.32 1.26 | -0.13 -0.12 0.13 | 0.00 0.00", "Si5 | 1.46 2.77 1.46 | -0.10 -0.10 -0.09 | 0.00 0.01", "Si6 | -1.46 2.77 -1.46 | 0.09 -0.10 0.10 | 0.00 0.01", "Si7 | 0.00 4.11 0.00 | 0.00 -0.06 0.00 | 0.00 0.00", "Si8 | 2.73 1.27 0.01 | 0.15 0.19 -0.03 | 0.00 0.04", "Si9 | -0.01 1.27 -2.73 | 0.04 0.19 -0.15 | 0.00 0.04", "Si10 | -2.73 1.27 -0.01 | 0.06 -0.06 0.07 | 0.00 0.00", "Si11 | 0.01 1.27 2.73 | -0.07 -0.06 -0.06 | 0.00 0.00"]}, "curves_in_HSE06": {"columns": "x | Q in u½Å | the cell's energy in eV above its own minimum, of C_Si–Na_i(+1) | of C_Si–Na_i(0). Brackets mark a point that the curve leaves out, as one charge's electrons are changing their state there or before it, and a dash one that wasn't obtained.", "points": ["-0.27 | -2.71 | 2.687 | –", "-0.22 | -2.22 | 1.467 | –", "-0.16 | -1.62 | 0.626 | –", "-0.13 | -1.28 | 0.341 | (0.488)", "0.00 | 0.00 | 0.000 | (0.155)", "0.10 | 1.01 | 0.102 | (0.241)", "0.20 | 2.01 | 0.307 | (0.389)", "0.30 | 3.02 | 0.527 | 0.470", "0.40 | 4.03 | 0.717 | 0.475", "0.50 | 5.03 | 0.857 | 0.433", "0.60 | 6.04 | 0.939 | 0.352", "0.70 | 7.05 | 0.974 | 0.244", "0.80 | 8.05 | 0.986 | 0.130", "0.90 | 9.06 | 1.008 | 0.038", "1.00 | 10.07 | 1.074 | 0.000", "1.20 | 12.07 | 1.433 | 0.199", "1.34 | 13.49 | (1.908) | 0.615", "1.50 | 15.13 | – | 1.391", "1.68 | 16.96 | – | 2.558"]}, "host_crystal": {"primitive_cell_Å": ["0.0000 2.7221 -2.7221", "-2.7221 -2.7221 0.0000", "0.0000 2.7221 2.7221"], "supercell_matrix": [[-3, -6, -3], [-3, 0, 3], [-3, 0, -3]], "nearest_image_Å": 16.3, "means_over_directions_in_HSE06": {"optical_permittivity": 11.22, "static_permittivity": 11.2}, "masses_of_one_band_and_valley_in_HSE06": {"electron": {"density_of_states": 0.32, "harmonic_mean": 0.26}, "hole": {"density_of_states": 0.57, "harmonic_mean": 0.22}}}, "notes_on_the_results": {"notes_with_values_in_HSE06_unless_they_name_another_method": ["At the other charge's structure C_Si–Na_i(+1) has a lower electronic state than the one whose values are given: by 0.06 eV in DD-r²SCAN (net spin 0 μB) and 0.09 eV in r²SCAN (net spin 1.5 μB).", "C_Si–Na_i(0) is never the lowest charge (a negative U), by at least 0.16 eV: +1 and -1 are equal at 0.88 eV from the valence band's edge.", "In the search for starts this pair at +1 and 0 lay above its separated parts at every Fermi level, so there it isn't bound, and would last only while they can't move.", "In HSE06, DD-r²SCAN, HISS and r²SCAN an atom moves by over 0.6 Å, so one straight vibration describes the change only roughly."]}, "run_times": ["HSE06 relaxation and search for lower electronic states in our DFT code, 3 runs (217 atoms): 33 to 44 s each on one H100.", "HSE06 in our DFT code: both charges' relaxations, the points of both curves, and the searches for lower electronic states (217 atoms): 527 s on one H100.", "HSE06 relaxation of the perfect supercell, and band edges in the primitive cell, in our DFT code (216 atoms): 16 s on one H200.", "HSE06 electron–phonon couplings with the band edges in our DFT code (217 atoms): 231 s on one H100.", "DD-r²SCAN in our DFT code: both charges' relaxations, the points of both curves, and the searches for lower electronic states (217 atoms): 755 s on one H100.", "DD-r²SCAN relaxation of the perfect supercell, and band edges in the primitive cell, in our DFT code (216 atoms): 20 s on one H200.", "HISS in our DFT code: both charges' relaxations, the points of both curves, and the searches for lower electronic states (217 atoms): 565 s on one H100.", "HISS relaxation of the perfect supercell, and band edges in the primitive cell, in our DFT code (216 atoms): 29 s on one H200.", "r²SCAN in our DFT code: both charges' relaxations, the points of both curves, and the searches for lower electronic states (217 atoms): 4,120 s on 32 vCPUs (AMD EPYC 9755).", "r²SCAN relaxation of the perfect supercell, and band edges in the primitive cell, in our DFT code (216 atoms): 44 s on 32 vCPUs (AMD EPYC)."]}